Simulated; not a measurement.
{"formula": "Ga4SnS7", "space_group": "Pmn2_1", "property": "band gap under pressure", "method": {"name": "r²SCAN, from cells of slightly less and more volume with the shape and atoms relaxed, at 0 K", "program": "dft", "known_error": "In our tests of r²SCAN on nine mostly stiff crystals without moments, the gap's dE/d ln V was on average 1.0 eV from the measured one and its dE/dP 7 meV per GPa, though a soft crystal's error per GPa can be many times that."}, "notes": ["The slopes leave out spin–orbit coupling, which can change them.", "The remaining notes are on the crystal's structure and ground state.", "The gap in r²SCAN is typically 20 to 30% too narrow, by our tests."], "caution": "Some of these results are doubtful; see the notes after them.", "structure": {"cell": {"a": 14.922, "b": 6.37, "c": 6.007}, "sites": [["Ga", "4b", 0.1233, 0.1581, 0], ["Ga", "4b", 0.2464, 0.6798, 0.007], ["Sn", "2a", 0, 0.4801, 0.5355], ["S", "2a", 0, 0.3497, 0.1034], ["S", "4b", 0.1194, 0.1796, 0.6155], ["S", "4b", 0.121, 0.8293, 0.121], ["S", "4b", 0.2491, 0.6681, 0.6195]], "relaxed_in": "r²SCAN", "starting_structure": "a calculated one from the Alexandria database"}, "values": {"gap_slope_with_pressure_meV_per_GPa": -37.2, "gap_slope_with_log_volume_eV": 0.99, "least_direct_gap_slope_with_log_volume_eV": 0.88, "hydrostatic_bulk_modulus_GPa": 26.5}, "ground_state": {"method": "r²SCAN", "program": "dft", "energy_above_hull_meV_per_atom": 11, "band_gap_eV": 2.97, "band_gap_with_spin_orbit_eV": 2.93, "magnetic_order": "none"}, "notes_on_the_results": {"notes": ["With 2% less and more volume (steps of 0.02 in ln V), and the shape and atoms relaxed, the pressure changes by +0.56 and −0.50 GPa, which is a bulk modulus of 26.5 GPa. Each 1% of volume changes a by 0.33%, b by 0.38% and c by 0.29%.", "The r²SCAN gap changes by −21 meV when squeezed and by +19 meV when stretched, so dE/d ln V is 0.99 eV and dE/dP is −37.2 meV per GPa.", "The least direct gap changes by −18 meV when squeezed and by +17 meV when stretched, so its dE/d ln V is 0.88 eV and its dE/dP is −33.4 meV per GPa.", "A slope of under 1 eV in the volume is within the method's error, so even its sign is unsure.", "The remaining notes are on the crystal's structure and ground state.", "The crystal lies 11 meV per atom above another structure of this formula, a measured one (COD 4001920) in space group Pc."]}, "run_times": {"this_property": ["r²SCAN relaxation in a fixed cell, 6 runs (24 atoms, 72 k-points): from 19 s (3 steps) to 81 s (5 steps) on 16 vCPUs, summing to 5.1 min.", "r²SCAN single point with band energies, 3 runs (24 atoms, 18 k-points, bands at 29 k-points): 10 to 22 s each on 16 vCPUs, summing to 53 s.", "Together these used 96 vCPU-minutes."]}}